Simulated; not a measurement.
{"formula": "Sr2MgPtO6", "space_group": "Fm-3m", "property": "relaxed structure and formation energy", "method": {"name": "r²SCAN", "program": "our DFT code", "known_error": "On oxides and halides in our tests, it missed measured formation enthalpies by 0.07 eV per atom and volumes by 1% on average. Its competing phases and elements may have used any of our builds. Put on one zero, their energies agreed within 0.13 meV per atom in nine of ten, but about one magnetic run in fifty ended in another state."}, "notes": ["A learned potential took the relaxation's first steps, and DFT finished it. No distortion of lower symmetry was looked for, except any that an order of spins or orbitals brings, so the crystal may be unstable against one.", "The values with spin–orbit coupling rest on a further run, with no atom moved and the spins started along c. All the others leave it out. In our tests on six compounds, our DFT code and VASP differed by 0.01 eV per atom on average in the coupling's effect on the formation energy.", "The hull is built from a list of measured and predicted phases of these elements, in the same method. Most of those were relaxed by a learned potential and then loosely by DFT, which in a few left the potential's cell as it was.", "In our tests the cohesive energies of 22 transition metals missed by 0.4 eV per atom on average, and a compound carries its elements' errors in proportion.", "The states at the Fermi level are averaged over about 0.1 eV.", "The formation energy is relative to fcc Sr (ferromagnetic in r²SCAN, unlike the real metal; the moments lower that metal by about 8 meV per Sr atom), hcp Mg, fcc Pt and O₂ molecules.", "Our list of phases has no other structure of this formula, so none was compared.", "Without a U, r²SCAN can turn an insulating oxide or halide with moments into a metal.", "The magnetic orders were compared without spin–orbit coupling, which is strong on Pt, and can change which is lowest.", "r²SCAN can give a metal moments that are too large, or that the real one lacks, and can choose the wrong order."], "caution": "Some of these results are doubtful; see the notes after them.", "values": {"formation_energy_eV_per_atom": -2.105, "energy_above_hull_meV_per_atom": 1, "cohesive_energy_eV_per_atom": 4.91, "band_gap_eV": 0.0, "states_at_fermi_level_per_eV_per_atom": 0.32, "unenhanced_sommerfeld_coefficient_mJ_per_K2_per_mol_of_atoms": 0.76, "density_g_per_cm3": 6.63, "volume_Å3_per_atom": 12.28, "magnetic_order": "antiferromagnetic", "kind_of_order_is_decided_in_this_method": true, "net_moment_μB_per_formula_unit": 0.0, "formation_energy_with_spin_orbit_eV_per_atom": -2.126, "band_gap_with_spin_orbit_eV": 0.0, "states_at_fermi_level_with_spin_orbit_per_eV_per_atom": 0.41, "dimensions_of_bonding": 3, "is_polar": false, "nearest_neighbours_Å": {"Pt–O": 1.93, "Mg–O": 2.01, "Sr–O": 2.79}, "neighbours": {"Sr": "12 O at 2.79 Å [SrO₁₂ cuboctahedron]", "Mg": "6 O at 2.01 Å [MgO₆ octahedron]", "Pt": "6 O at 1.93 Å [PtO₆ octahedron]", "O": "1 Pt at 1.93 Å, 1 Mg at 2.01 Å and 4 Sr at 2.79 Å"}, "shortest_distances_of_other_pairs_Å": {"Sr–Mg": 3.42, "Sr–Pt": 3.42, "Sr–Sr": 3.95, "Mg–Pt": 3.95}, "lowest_mixture_of_other_formulas": [{"formula": "Sr3MgPtO6", "space_group": "R-3c", "share_of_atoms": 0.629, "formation_energy_eV_per_atom": -2.494, "structure_is_from": "the Materials Project"}, {"formula": "Sr2Pt3O9", "space_group": "I23", "share_of_atoms": 0.2, "formation_energy_eV_per_atom": -1.404, "structure_is_by_analogy": true}, {"formula": "O2", "space_group": "C2/m", "share_of_atoms": 0.086, "formation_energy_eV_per_atom": -0.028, "structure_is_from": "the Materials Project"}, {"formula": "MgO", "space_group": "Fm-3m", "share_of_atoms": 0.086, "formation_energy_eV_per_atom": -2.973, "structure_is_from": "the Materials Project"}], "energy_above_that_mixture_meV_per_atom": 1}, "structure": {"cell": {"a": 7.891}, "sites": [["Sr", "8c", 0.25, 0.25, 0.25], ["Mg", "4a", 0, 0, 0], ["Pt", "4b", 0.5, 0.5, 0.5], ["O", "24e", 0.255, 0, 0]], "relaxed_in": "r²SCAN", "before_relaxation": {"source": "a calculated one from the Open Quantum Materials Database", "space_group": "Fm-3m", "cell": {"a": 7.896}, "sites": [["Sr", "8c", 0.25, 0.25, 0.25], ["Mg", "4a", 0, 0, 0], ["Pt", "4b", 0.5, 0.5, 0.5], ["O", "24e", 0.2527, 0, 0]]}}, "notes_on_the_results": {"notes": ["Through its 12 O, Sr shares faces with 6 Sr, 4 Mg and 4 Pt, and corners with 12 Sr. Through its 6 O, Mg shares faces with 8 Sr, and corners with 6 Pt. Through its 6 O, Pt shares faces with 8 Sr, and corners with 6 Mg.", "By the formula's charges, its Pt has four 5d electrons, and in an octahedron spin–orbit coupling usually leaves such an ion with no moment (J = 0). So the real crystal may well have no moments on Pt, and no order of them. In our tests K₂OsBr₆ and Ba₂YIrO₆ kept their moments even with the coupling, though both are really non-magnetic (Warzanowski et al., doi:10.1103/PhysRevB.108.125120, 2023; and Hammerath et al., arXiv:1707.06027, 2017).", "Spin–orbit coupling takes its largest spin moment from 0.49 to 0.33 μB."]}, "run_times": {"relaxation_and_ground_state": ["The learned potential PET-MAD, first guess at the structure, which DFT may not use (10 atoms): 10 s on 4 vCPUs (AMD EPYC).", "Our DFT code, r²SCAN single point, 17 runs: from 6 s (10 atoms, 4×4×4 k-mesh, spin-polarised) to 28 s (10 atoms, 1,024 k-points, spin-polarised) on 4 vCPUs, summing to 3.2 min.", "Our DFT code, r²SCAN single point, 2 runs (spin-polarised): 14 s (20 atoms, 512 k-points) and 16 s (40 atoms, 64 k-points, light settings) on 16 vCPUs (AMD EPYC).", "Our DFT code, r²SCAN relaxation, 2 runs (spin-polarised, 5 steps): 7 s (10 atoms, 7×7×7 k-mesh) and 23 s (20 atoms, 512 k-points) on 16 vCPUs (AMD EPYC).", "Our DFT code, r²SCAN single point with band energies (20 atoms, 512 k-points, bands at 98 k-points, spin-polarised): 20 s on 16 vCPUs (AMD EPYC).", "Our DFT code, r²SCAN single point with density of states (20 atoms, 108 k-points, 864-point k-mesh for the density of states, spin-polarised): 18 s on 16 vCPUs (AMD EPYC).", "Our DFT code, r²SCAN+SOC single point with density of states (20 atoms, 108 k-points, 864-point k-mesh for the density of states): 2.5 min on 16 vCPUs (AMD EPYC).", "Together these used 79 vCPU-minutes."]}}